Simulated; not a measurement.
{"formula": "K2MnNp2Se6", "space_group": "C2/m", "property": "Mössbauer parameters", "of": {"nucleus": "237Np"}, "method": {"name": "r²SCAN+rVV10", "program": "dft", "known_error": "In our tests its isomer shifts missed 6 measured ones by 6 mm/s on average, of a range of 92."}, "notes": ["The parameters are for atoms at rest. They are calculated with harder PAW data than usual. Velocities are for the γ ray of 59.54 keV. The coupling is eQVzz, for the ground level's tabulated quadrupole moment Q of +3886 mb (Stone, IAEA, INDC(NDS)-0833, 2021).", "The isomer shift is against NpAl₂, from the density at the nucleus by a straight line that is fitted to the measured shifts of 6 sites. So few sites, of which only one is in a metal, make the known error itself unsure. The one of Np(VI) was missed by 16 mm/s when it was left out of the fit. We haven't compared this nucleus's calculated couplings with measured ones.", "Spin–orbit coupling is left out, which can move the gradients at and beside Np. In our tests it moved some heavy elements' by next to nothing, and Bi's in Bi₂Se₃ by over half.", "The gradients are those of the magnetic state, whose order, uneven filling of the orbitals or slight distortion can give a site a gradient or an asymmetry that the structure's symmetry forbids.", "The remaining notes are on the crystal's structure and ground state.", "A partly filled 5f shell has several states in r²SCAN, and a calculation can end in one that is up to 0.1 eV per atom above the lowest, with another gap and another ranking of the magnetic orders.", "The ground state's moments on neptunium are the spins alone, without the orbital moments that spin–orbit coupling brings. The real moments on neptunium, and their order, may be quite different, or they may vanish.", "r²SCAN puts the filled 5f levels of neptunium too high and the empty ones too low, so the real gap may be much wider than r²SCAN's.", "r²SCAN+rVV10 can choose the wrong magnetic order, or give one to a crystal that really has none."], "structure": {"cell": {"a": 7.055, "b": 12.205, "c": 8.045, "beta": 106.91}, "sites": [["K", "4g", 0, 0.1661, 0], ["Mn", "2c", 0, 0, 0.5], ["Np", "4h", 0, 0.3337, 0.5], ["Se", "4i", 0.2588, 0, 0.3011], ["Se", "8j", 0.2313, 0.1646, 0.701]], "relaxed_in": "r²SCAN+rVV10", "starting_structure": "a calculated one from the Alexandria database"}, "values": {"sites": {"Np": {"isomer_shift_mm_per_s": 1, "quadrupole_coupling_mm_per_s": null}}}, "ground_state": {"method": "r²SCAN+rVV10", "program": "dft", "energy_above_hull_meV_per_atom": 40, "magnetic_order": "antiferromagnetic"}, "notes_on_the_results": {"notes": ["At Np the calculation gives a quadrupole coupling eQVzz of +26.66 mm/s, from Vzz = +13.6 at 52° to its shortest bond (to Se) and η = 0.19, with Vzz in 10²¹ V/m².", "No quadrupole coupling is given as a value, since the f shell may be partly filled, and this calculation can't be relied on for which of its orbitals are filled.", "No hyperfine field is given, since at Np it usually comes mostly from the 5f electrons' orbital moment, which needs spin–orbit coupling."]}, "run_times": {"this_property": ["r²SCAN+rVV10 single point with electric field gradients (22 atoms, 72 k-points, spin-polarised, 800 eV cutoff): 20 min on 16 vCPUs (Intel Xeon)."]}}